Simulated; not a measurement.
{"formula": "Ba2MgAs2", "space_group": "Cmc2_1", "property": "point defect", "of": {"defect": "Al on Mg's site"}, "method": {"name": "HSE06 supercell at one k-point, with the atoms held where r²SCAN+rVV10 left them after a search in PBEsol, and corrected for its size", "program": "VASP 6.6.1, with our DFT code for the band gap and the permittivities, and pydefect 0.10.1 for the correction"}, "notes": ["Charges from +1 to −1 were calculated, in a supercell of 50 atoms whose images lie 12.1 Å apart. There, at one mean-value k-point, away from Γ, VASP relaxed twelve defect structures with PBEsol, and then, with r²SCAN+rVV10, the best at each charge that the defect held. A relaxation stops, often at its first step in the second functional, once it is predicted to gain under 4 meV more in the first or 8 meV in the second, and that gain is counted. One that runs out of steps may have up to 50 meV left. The size correction (after Kumagai and Oba) uses a static permittivity of 15.2 to 15.7 by axis.", "Only the nearest neighbours are listed, so longer bonds may be left out.", "A shallow level's depth isn't the hybrid's own, since the model takes its mass and permittivity from the study in r²SCAN.", "The remaining notes are on the crystal's structure and ground state.", "The gap in r²SCAN+rVV10 is typically 20 to 30% too narrow, by our tests."], "caution": "Some of these results are doubtful; see the notes after them.", "structure": {"cell": {"a": 4.58, "b": 17.3, "c": 8.138}, "sites": [["Ba", "4a", 0, 0.0422, 0], ["Ba", "4a", 0, 0.2037, 0.3275], ["Mg", "4a", 0, 0.4072, 0.1411], ["As", "4a", 0, 0.168, 0.7135], ["As", "4a", 0, 0.4437, 0.8031]], "relaxed_in": "r²SCAN+rVV10", "starting_structure": "a calculated one from the Open Quantum Materials Database"}, "values": {"host_band_gap_eV": 1.46, "stable_charges": [1, 0], "transition_levels": [{"charges": "+1/0", "above_valence_band_eV": 1.44, "below_conduction_band_eV": 0.02, "kind": "shallow donor"}]}, "ground_state": {"method": "r²SCAN+rVV10", "program": "our DFT code", "energy_above_hull_meV_per_atom": 0, "magnetic_order": "none"}, "notes_on_the_results": {"notes": ["VASP then ran HSE06 on three of the defect's structures and on the perfect cell, with the atoms held. Those are the states that were stable in r²SCAN or might become so, and the hybrid hasn't tested any other charge. The valence-band top is the perfect cell's highest level, moved by r²SCAN's step from its k-point to the true top, and the gap of 1.5 eV is HSE06's by our DFT code.", "As the Fermi level rises through the gap, the defect's charge goes from +1 to 0. (+1/0) is shallow: no deeper state of its electron was found, and a hydrogen-like model with a calculated band mass of 0.42 free-electron masses binds it by roughly 0.024 eV. No negative state was found to be stable in the gap (though the crossing (+1/−1) lies only 0.22 eV inside the conduction band).", "Counting from the valence-band top, the study from r²SCAN+rVV10's energies, in the same gap, has (+1/0) shallow, about 0.024 eV from the conduction-band bottom by a hydrogen-like model.", "At a charge of +1, it has 4 As at 2.55 to 2.69 Å, where Mg had 4 As at 2.70 to 2.90 Å.", "In HSE06 some of the charge is in a band at a charge of 0, so that state is left out.", "These further numbers aren't settled. A state at a charge of 0 isn't counted, since some of the charge is in a band. If it is counted, then by HSE06's own states, at +1, 0 and −1, (+1/0) lies 0.12 eV inside the conduction band. The energy of so spread an electron depends on the cell. At its one k-point, the perfect crystal's lowest empty level lies 0.38 eV above the conduction-band bottom, and the electron gains up to 0.08 eV by exchange with itself.", "Another form of this crystal is 2 meV per atom lower, so this one may be unstable to a distortion that this supercell can't hold."], "on_the_method": {"known_error": "Twenty donors' levels were 0.13 eV from measured ones on average, but the eight deeper than 0.1 eV were 0.3 off and the worst 1.2."}}, "run_times": {"this_property": ["Our DFT code, r²SCAN single point, 2 runs (10 atoms): 12 s (36 k-points) and 25 s (144 k-points) on 4 vCPUs (AMD EPYC).", "Our DFT code, r²SCAN single point with band energies, 2 runs (10 atoms, 36 k-points): 18 s (bands at 17 k-points) and 36 s (bands at 62 k-points) on 4 vCPUs (AMD EPYC).", "Our DFT code, HSE06 single point with band energies (10 atoms, 48 k-points, bands at 2 k-points): 2.8 min on 16 vCPUs (AMD EPYC).", "Our DFT code, r²SCAN single point with band energies (10 atoms, 80 k-points, bands at 4 k-points): 18 s on 4 vCPUs (AMD EPYC).", "Our DFT code, r²SCAN DFPT Γ-point phonons, permittivity and Born charges with their ground state (10 atoms, 80 k-points, further k-points of its own for the field's response): 79 s on 16 vCPUs (AMD EPYC).", "pydefect, finite-size charge corrections, 13 runs: 2 to 3 s each on 4 vCPUs, summing to 29 s.", "Its runs, timed or not, include those on the perfect crystal, and the semilocal search for the defect's structures."]}}